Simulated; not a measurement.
{"series": "ZrO2 with 1 X on cation sites and 1 anion vacancy, in a cell of 32 formula units, as a (001) film at 0% strain", "what_changes": "the element X", "about": "These values are gathered from the members' own records, and the series may have further members that aren't given here. A pair of members is compared in the methods that have both. The methods disagree on it if two put it in opposite orders, each by more than any stated margin, and it's otherwise too close to tell if one is within that margin. Signs are counted likewise. A percentage is null where the mean size is within the margin. Agreement between methods doesn't show that they're right.", "quantities": [{"quantity": "the monoclinic (P2₁/c) phase's energy over that of the polar phase in the film's named orientation, in meV per formula unit"}, {"quantity": "the tetragonal (P4₂/nmc) phase's energy over that of the polar phase in the film's named orientation, in meV per formula unit"}, {"quantity": "the best-oriented polar phase's energy over that of the polar phase in the film's named orientation, in meV per formula unit"}, {"quantity": "the polar phase's gap, in eV", "methods_and_checks": ["DFT, from structures that the learned potential PET-MAD proposed. Each semilocal functional has its own relaxations, and any other method is a single point on those of r²SCAN+rVV10. A film is a bulk cell, strained from its own composition's stress-free polar phase. The gap counts a defect's level. The nearest checks against measurements follow. The HSE06 gap, against a film of Hf0.5Zr0.5O2: 6% too high on 1 value (mark 10%). This met our marks."], "agreement": {"margin": 0.03, "all methods": {"on_each_pair's_order": {"agree": 11, "disagree": 0, "too_close_to_tell": 4}}, "r²SCAN against r²SCAN+rVV10": {"on_each_pair's_order": {"agree": 13, "disagree": 0, "too_close_to_tell": 2}, "mean_difference": 0.0583, "mean_absolute_difference_as_percent_of_the_mean_size": 1.5}, "PBEsol against r²SCAN+rVV10": {"on_each_pair's_order": {"agree": 12, "disagree": 0, "too_close_to_tell": 3}, "mean_difference": -0.418, "mean_absolute_difference_as_percent_of_the_mean_size": 10.5}, "LDA against r²SCAN+rVV10": {"on_each_pair's_order": {"agree": 12, "disagree": 0, "too_close_to_tell": 3}, "mean_difference": -0.442, "mean_absolute_difference_as_percent_of_the_mean_size": 11.1}, "HSE06 against r²SCAN+rVV10": {"on_each_pair's_order": {"agree": 12, "disagree": 0, "too_close_to_tell": 3}, "mean_difference": 1.13, "mean_absolute_difference_as_percent_of_the_mean_size": 28.4}}}, {"quantity": "the barrier to uniform reversal by the tetragonal structure, in meV per formula unit"}, {"quantity": "the barrier to uniform reversal across the cation planes, in meV per formula unit"}, {"quantity": "the barrier on the lowest free path found, in meV per formula unit"}, {"quantity": "the polarisation that reverses by the tetragonal structure, in μC/cm²", "methods_and_checks": ["DFT, from structures that the learned potential PET-MAD proposed. Each semilocal functional has its own relaxations, and any other method is a single point on those of r²SCAN+rVV10. A film is a bulk cell, strained from its own composition's stress-free polar phase. The nearest checks against measurements follow, for r²SCAN+rVV10. The polarisation by the tetragonal route, against spontaneous ones inferred from Y-doped HfO2 films: 12% off on 3 values (mark 20%). This met our marks. That polarisation, against √3 times the remanent one of (111) HfO2 films with Ce, Y or Zr: 2.1 times as large on 5 values (mark 20%); the changes are 46% off; 2 of 2 go the right way. This missed our marks. A remanent value counts only the part of a film that is polar and switches."], "agreement": {"margin": 0.3, "all methods": {"on_each_pair's_order": {"agree": 5, "disagree": 0, "too_close_to_tell": 5}}, "r²SCAN against r²SCAN+rVV10": {"on_each_pair's_order": {"agree": 5, "disagree": 0, "too_close_to_tell": 5}, "mean_difference": -2.0, "mean_absolute_difference_as_percent_of_the_mean_size": 4.1}, "PBEsol against r²SCAN+rVV10": {"on_each_pair's_order": {"agree": 6, "disagree": 0, "too_close_to_tell": 4}, "mean_difference": 0.64, "mean_absolute_difference_as_percent_of_the_mean_size": 1.3}, "LDA against r²SCAN+rVV10": {"on_each_pair's_order": {"agree": 7, "disagree": 0, "too_close_to_tell": 3}, "mean_difference": 2.32, "mean_absolute_difference_as_percent_of_the_mean_size": 4.8}}}, {"quantity": "the polarisation that reverses across the cation planes, in μC/cm²", "methods_and_checks": ["DFT, from structures that the learned potential PET-MAD proposed. Each semilocal functional has its own relaxations, and any other method is a single point on those of r²SCAN+rVV10. A film is a bulk cell, strained from its own composition's stress-free polar phase. The nearest checks against measurements follow, for r²SCAN+rVV10. The polarisation by the tetragonal route, against spontaneous ones inferred from Y-doped HfO2 films: 12% off on 3 values (mark 20%). This met our marks. That polarisation, against √3 times the remanent one of (111) HfO2 films with Ce, Y or Zr: 2.1 times as large on 5 values (mark 20%); the changes are 46% off; 2 of 2 go the right way. This missed our marks. A remanent value counts only the part of a film that is polar and switches."], "agreement": {"margin": 0.3, "all methods": {"on_each_pair's_order": {"agree": 13, "disagree": 0, "too_close_to_tell": 2}}, "r²SCAN against r²SCAN+rVV10": {"on_each_pair's_order": {"agree": 13, "disagree": 0, "too_close_to_tell": 2}, "mean_difference": 1.48, "mean_absolute_difference_as_percent_of_the_mean_size": 2.3}, "PBEsol against r²SCAN+rVV10": {"on_each_pair's_order": {"agree": 13, "disagree": 0, "too_close_to_tell": 2}, "mean_difference": 0.0833, "mean_absolute_difference_as_percent_of_the_mean_size": 0.3}, "LDA against r²SCAN+rVV10": {"on_each_pair's_order": {"agree": 13, "disagree": 0, "too_close_to_tell": 2}, "mean_difference": 0.117, "mean_absolute_difference_as_percent_of_the_mean_size": 0.3}}}]}